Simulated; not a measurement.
{"formula": "K6CdO4", "space_group": "P6_3mc", "property": "phonon spectrum", "method": {"name": "harmonic phonons by finite displacements in r²SCAN", "program": "The DFT code for the forces and phonopy 4.13 for the interpolation, with our own scripts for the force constants and sums", "known_error": "In our tests of r²SCAN on insulators without moments, the highest optical frequency at Γ, without any longitudinal shift, was typically 1.3% from the measured one (91 crystals) and the entropy at 298 K 1.2% (62), with nine in ten within about 6 and 4%, but one soft polar mode was 30% too low."}, "notes": ["The force constants are from frozen waves at 4 distinct wavevectors, on a superlattice that is at least 13 Å across.", "The LO–TO splitting is from Born charges and ε∞ found by perturbation theory with r²SCAN.", "The optical frequencies at Γ are without the shift of the longitudinal modes.", "The sums over the modes are given whether or not the crystal survives to each temperature, and leave out anharmonicity and thermal expansion.", "An instability between the calculated wavevectors could be missed, as could a weak one to a uniform strain.", "The Debye temperature is that of a Debye spectrum with the same mean frequency, and can lie far from the usual one, which rests on the sound waves.", "The dispersion's lines are in the reciprocal axes of the conventional cell, and run from Γ up to the wave that doubles the primitive cell. A point with * is interpolated, which is least sure for the lowest branches, and can make a real mode imaginary. At ζ = 0 the longitudinal modes have their shift for that direction.", "The remaining notes are on the crystal's structure and ground state.", "The gap of an oxide of Zn, Cd, In or tetravalent Sn in r²SCAN is often half the real one."], "values": {"has_imaginary_modes": false, "highest_frequency_cm-1": 456, "optical_frequencies_at_gamma_cm-1": [78, 83, 83, 86, 86, 88, 88, 88, 92, 92, 95, 100, 100, 107, 107, 107, 108, 116, 118, 118, 123, 123, 138, 149, 156, 156, 156, 159, 159, 160, 169, 169, 173, 173, 186, 188, 188, 190, 192, 192, 195, 195, 198, 198, 208, 215, 215, 227, 227, 233, 250, 250, 267, 291, 291, 339, 339, 350, 350, 379, 389, 434, 446], "highest_longitudinal_frequency_at_gamma_cm-1": 451, "frequencies_at_zone_boundary_cm-1": {"M": [38, 42, 60, 61, 76, 78, 81, 82, 86, 88, 89, 93, 97, 98, 100, 101, 108, 111, 113, 115, 119, 122, 123, 125, 128, 138, 141, 147, 148, 152, 155, 159, 166, 166, 174, 174, 177, 181, 182, 187, 192, 194, 194, 197, 201, 203, 206, 209, 214, 230, 236, 241, 242, 246, 257, 281, 298, 299, 333, 348, 350, 383, 387, 413, 437, 441], "A": [50, 50, 50, 50, 80, 80, 80, 80, 84, 84, 87, 87, 101, 101, 101, 101, 108, 108, 110, 110, 110, 110, 130, 130, 134, 134, 134, 134, 138, 138, 154, 154, 154, 154, 162, 162, 186, 186, 186, 186, 198, 198, 200, 200, 200, 200, 204, 204, 217, 217, 217, 217, 278, 278, 278, 278, 295, 295, 344, 344, 344, 344, 401, 401, 455, 455], "L": [60, 60, 67, 67, 69, 69, 73, 73, 82, 82, 88, 88, 99, 99, 100, 100, 105, 105, 117, 117, 124, 124, 131, 131, 136, 136, 141, 141, 141, 141, 153, 153, 159, 159, 166, 166, 179, 179, 180, 180, 185, 185, 198, 198, 206, 206, 207, 207, 218, 218, 219, 219, 264, 264, 280, 280, 307, 307, 341, 341, 370, 370, 386, 386, 452, 452]}, "dispersion_cm-1": {"(ζ, 0, 0)": {"ζ = 0": [0, 0, 0, 78, 83, 83, 86, 86, 88, 88, 89, 92, 92, 95, 100, 100, 107, 107, 107, 108, 116, 118, 119, 123, 123, 138, 149, 156, 156, 157, 159, 159, 160, 169, 172, 173, 173, 186, 188, 190, 192, 192, 195, 195, 198, 199, 202, 208, 215, 227, 227, 233, 250, 250, 267, 282, 291, 291, 339, 339, 350, 379, 389, 415, 434, 446], "ζ = 1/4*": [23, 26, 48, 71, 73, 80, 82, 85, 87, 87, 90, 93, 95, 97, 98, 104, 106, 109, 110, 114, 116, 121, 122, 125, 131, 135, 142, 150, 152, 156, 156, 161, 162, 170, 172, 175, 177, 183, 184, 187, 190, 192, 195, 198, 200, 200, 206, 210, 213, 229, 230, 236, 247, 248, 263, 280, 294, 297, 336, 344, 349, 381, 388, 414, 435, 444], "ζ = 1/2": [38, 42, 60, 61, 76, 78, 81, 82, 86, 88, 89, 93, 97, 98, 100, 101, 108, 111, 113, 115, 119, 122, 123, 125, 128, 138, 141, 147, 148, 152, 155, 159, 166, 166, 174, 174, 177, 181, 182, 187, 192, 194, 194, 197, 201, 203, 206, 209, 214, 230, 236, 241, 242, 246, 257, 281, 298, 299, 333, 348, 350, 383, 387, 413, 437, 441]}, "(ζ, ζ, 0)": {"ζ = 0": [0, 0, 0, 78, 83, 83, 86, 86, 88, 88, 89, 92, 92, 95, 100, 100, 107, 107, 107, 108, 116, 118, 119, 123, 123, 138, 149, 156, 156, 157, 159, 159, 160, 169, 172, 173, 173, 186, 188, 190, 192, 192, 195, 195, 198, 199, 202, 208, 215, 227, 227, 233, 250, 250, 267, 282, 291, 291, 339, 339, 350, 379, 389, 415, 434, 446], "ζ = 1/3*": [50, 50, 55, 62, 62, 77, 84, 84, 87, 87, 92, 95, 99, 99, 99, 104, 104, 108, 109, 116, 116, 125, 126, 126, 127, 137, 137, 148, 148, 154, 157, 157, 164, 166, 175, 180, 180, 183, 183, 186, 191, 192, 192, 196, 196, 201, 209, 209, 215, 237, 237, 237, 239, 252, 252, 287, 296, 296, 340, 340, 351, 385, 385, 414, 439, 439], "ζ = 1/2": [38, 42, 60, 61, 76, 78, 81, 82, 86, 88, 89, 93, 97, 98, 100, 101, 108, 111, 113, 115, 119, 122, 123, 125, 128, 138, 141, 147, 148, 152, 155, 159, 166, 166, 174, 174, 177, 181, 182, 187, 192, 194, 194, 197, 201, 203, 206, 209, 214, 230, 236, 241, 242, 246, 257, 281, 298, 299, 333, 348, 350, 383, 387, 413, 437, 441]}, "(0, 0, ζ)": {"ζ = 0": [0, 0, 0, 78, 83, 83, 86, 86, 88, 88, 88, 92, 92, 95, 100, 100, 107, 107, 108, 108, 116, 118, 118, 123, 123, 142, 149, 156, 156, 156, 159, 159, 160, 169, 169, 173, 173, 188, 188, 188, 190, 192, 192, 195, 195, 198, 199, 208, 215, 215, 227, 227, 250, 250, 267, 291, 291, 321, 339, 339, 350, 350, 379, 427, 446, 451], "ζ = 1/4*": [28, 28, 54, 72, 72, 80, 82, 82, 85, 85, 87, 90, 93, 93, 103, 103, 105, 110, 111, 111, 113, 113, 124, 125, 125, 136, 149, 150, 150, 151, 151, 155, 155, 159, 159, 177, 177, 182, 188, 188, 193, 195, 198, 198, 199, 199, 200, 207, 213, 213, 225, 225, 262, 262, 277, 287, 287, 313, 341, 341, 348, 348, 386, 417, 449, 455], "ζ = 1/2": [50, 50, 50, 50, 80, 80, 80, 80, 84, 84, 87, 87, 101, 101, 101, 101, 108, 108, 110, 110, 110, 110, 130, 130, 134, 134, 134, 134, 138, 138, 154, 154, 154, 154, 162, 162, 186, 186, 186, 186, 198, 198, 200, 200, 200, 200, 204, 204, 217, 217, 217, 217, 278, 278, 278, 278, 295, 295, 344, 344, 344, 344, 401, 401, 455, 455]}}, "density_of_states": {"bin_width_cm-1": 25, "percent_of_modes": [0, 2, 6, 14, 12, 10, 11, 12, 10, 3, 3, 3, 2, 4, 2, 3, 1, 2, 1]}, "mean_frequency_cm-1": 182, "mean_frequency_by_element_cm-1": {"K": 134, "Cd": 128, "O": 267}, "debye_temperature_of_the_mean_frequency_K": 349, "widest_gap_cm-1": 12, "branch_groups": [{"branches": 58, "range_cm-1": [0, 321], "kinetic_energy_percent": {"K": 62, "O": 28}}, {"branches": 6, "range_cm-1": [333, 427], "kinetic_energy_percent": {"O": 92}}, {"branches": 2, "range_cm-1": [434, 456], "kinetic_energy_percent": {"O": 97}}], "zero_point_energy_meV_per_atom": 33.8, "vibrational_free_energy_meV_per_atom": {"50 K": 33, "100 K": 30, "200 K": 11, "298 K": -18, "600 K": -150, "1000 K": -383}, "vibrational_entropy_J_per_K_mol_atoms": {"50 K": 3.4, "100 K": 11.1, "200 K": 23.9, "298 K": 32.8, "600 K": 49.5, "1000 K": 62.1}, "isochoric_heat_capacity_J_per_K_mol_atoms": {"50 K": 7.1, "100 K": 15.1, "200 K": 21.2, "298 K": 23.1, "600 K": 24.4, "1000 K": 24.8}, "isochoric_specific_heat_at_298_K_J_per_g_K": 0.618, "mean_on_site_force_constant_N_per_m": {"K": 47, "Cd": 150, "O": 76}, "rms_displacement_along_one_axis_at_298_K_Å": {"K": 0.136, "Cd": 0.101, "O": 0.125}, "rms_displacement_along_one_axis_at_0_K_Å": {"K": 0.062, "Cd": 0.04, "O": 0.07}, "rms_displacement_by_axis_at_298_K_Å": {"K": {"c": 0.137, "perpendicular to c": 0.135}, "Cd": {"c": 0.102, "perpendicular to c": 0.101}, "O": {"c": 0.121, "perpendicular to c": 0.127}}}, "structure": {"cell": {"a": 8.659, "c": 6.617}, "sites": [["K", "6c", 0.1439, 0.8561, 0], ["K", "6c", 0.4634, 0.5366, 0.3311], ["Cd", "2b", "1/3", "2/3", 0.7214], ["O", "2b", "1/3", "2/3", 0.0544], ["O", "6c", 0.192, 0.808, 0.61]], "relaxed_in": "r²SCAN", "starting_structure": "a calculated one from the Materials Project"}, "ground_state": {"method": "r²SCAN", "program": "dft", "energy_above_hull_meV_per_atom": 0, "magnetic_order": "none"}, "notes_on_the_results": {"notes": ["The zone's boundary is listed only where a wave doubles the cell. The softest mode there has 50% of its kinetic energy on K, 36% on Cd and 14% on O, and moves the atoms mostly perpendicular to c. K moves furthest."]}, "run_times": {"this_property": ["r²SCAN single point (22 atoms, 96 k-points): 58 s on 4 vCPUs (AMD EPYC).", "r²SCAN single point, 62 runs: from 26 s (22 atoms, 96 k-points) to 86 s (44 atoms, 48 k-points) on 16 vCPUs (AMD EPYC), summing to 59 min.", "r²SCAN DFPT permittivity and Born charges with their ground state (22 atoms, 4×4×4 k-mesh, further k-points of its own for the field's response): 26 s on 16 vCPUs (AMD EPYC).", "phonopy, phonon spectrum and thermal properties from given force constants (22 atoms): 5 s on 4 vCPUs (AMD EPYC).", "phonopy, phonon density of states from given force constants (22 atoms): 3 s on 4 vCPUs (AMD EPYC).", "phonopy, phonon dispersion from given force constants (22 atoms): 3 s on 4 vCPUs (AMD EPYC).", "Together these used 16 vCPU-hours."]}}